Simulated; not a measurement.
{"formula": "Ca2LaVN4", "space_group": "Pmn2_1", "property": "dielectric response", "method": {"name": "r²SCAN perturbation theory, at 0 K", "program": "dft", "known_error": "In our tests against measurements, in r²SCAN, electronic permittivities over 5, in transition metals' compounds, were typically 16% too high (12 crystals), and static ones under 20 in those compounds were 13% off (10, mostly measured at room temperature)."}, "notes": ["The indices and the reflectance, at normal incidence, hold well below the gap and above the vibrations, and the polarisability is by Clausius and Mossotti's relation. A single permittivity is a mean over directions, and the single index and the reflectance follow from the mean electronic permittivity. The principal indices are listed lowest first, and the birefringence is their spread.", "Tensors have x along a and y in the plane of a and b, and a Born tensor is that of the atom at its site's listed position, with a row for each direction of the field. An element's sites are numbered in the structure's order.", "The listed frequencies are harmonic, at Γ and transverse, with each degenerate set given once. Stability away from Γ wasn't calculated.", "The static permittivity is for a cell that keeps its shape, so it leaves out any part from a piezoelectric strain.", "The remaining notes are on the crystal's structure and ground state.", "The gap in r²SCAN is typically 20 to 30% too narrow, by our tests."], "caution": "Some of these results are doubtful; see the notes after them.", "values": {"static_permittivity": 15.7, "electronic_permittivity": 5.81, "ionic_permittivity": 9.87, "refractive_index": 2.41, "principal_refractive_indices": [2.329, 2.404, 2.495], "birefringence": 0.165, "reflectance_below_the_gap": 0.171, "electronic_polarisability_Å3_per_formula_unit": 19.5, "static_permittivity_tensor": [[17.2, 0, 0], [0, 11.2, 0], [0, 0, 18.7]], "electronic_permittivity_tensor": [[6.22, 0, 0], [0, 5.43, 0], [0, 0, 5.78]], "born_charges_e": [{"site": "Ca", "mean": 2.34, "tensor": [[2.05, 0.34, -0.02], [0.03, 2.64, 0.01], [-0.34, -0.21, 2.32]]}, {"site": "La", "mean": 3.92, "tensor": [[4.63, 0, 0], [0, 3.17, -0.13], [0, -1.03, 3.97]]}, {"site": "V", "mean": 3.21, "tensor": [[4.11, 0, 0], [0, 2.44, -0.34], [0, 0.04, 3.07]]}, {"site": "N1", "mean": -2.73, "tensor": [[-1.72, 0, 0], [0, -3.49, -0.32], [0, -0.7, -2.98]]}, {"site": "N2", "mean": -2.83, "tensor": [[-1.72, 0, 0], [0, -2.15, 0.21], [0, 0.49, -4.61]]}, {"site": "N3", "mean": -3.12, "tensor": [[-4.7, -0.71, 0.5], [-0.59, -2.62, 0.33], [0.82, 0.37, -2.05]]}], "infrared_active_frequencies_cm-1": [102, 103, 127, 149, 167, 188, 192, 193, 217, 222, 232, 239, 264, 276, 282, 292, 320, 324, 325, 358, 408, 417, 423, 449, 478, 504, 530, 539, 596, 606, 642, 655, 692, 791, 793], "permittivity_that_each_adds": [0.0, 0.07, 0.13, 1.36, 0.06, 0.15, 0.07, 0.06, 1.48, 0.41, 0.01, 1.74, 0.54, 0.25, 0.4, 0.0, 0.44, 0.02, 0.01, 0.03, 0.0, 0.03, 0.12, 0.02, 0.27, 0.02, 0.04, 0.0, 1.13, 0.0, 0.55, 0.37, 0.06, 0.03, 0.0], "other_optical_frequencies_cm-1": [56, 113, 170, 207, 240, 308, 333, 425, 537, 659], "highest_polar_longitudinal_frequency_cm-1": 810}, "structure": {"cell": {"a": 7.384, "b": 6.689, "c": 5.369}, "sites": [["Ca", "4b", 0.2435, 0.1618, 0], ["La", "2a", 0, 0.3708, 0.498], ["V", "2a", 0, 0.6851, 0.0347], ["N", "2a", 0, 0.4117, 0.979], ["N", "2a", 0, 0.6952, 0.3654], ["N", "4b", 0.2119, 0.8107, 0.9446]], "relaxed_in": "r²SCAN", "starting_structure": "a calculated one from the Alexandria database"}, "ground_state": {"method": "r²SCAN", "program": "dft", "energy_above_hull_meV_per_atom": 54, "magnetic_order": "none"}, "notes_on_the_results": {"notes": ["The k-mesh may be coarse for the vibrations. It wasn't refined further, since a small error in their forces would change the static permittivity by under 4%.", "Of the 9.87 that the ions add to the mean permittivity, 1.74 comes from the vibration at 239 cm⁻¹ (kinetic energy 53% N, 24% Ca and 17% V), 1.48 from that at 217 cm⁻¹ (67% Ca, 17% N and 14% V) and 1.36 from that at 149 cm⁻¹ (53% La, 19% N, 15% Ca and 13% V). The lowest vibration that adds 0.1 or more is at 127 cm⁻¹ (40% Ca, 36% La and 20% N), and adds 0.13. The polar vibrations' mean frequency, weighted by what each adds and taken over inverse squares, is 234 cm⁻¹.", "The lowest optical vibration's kinetic energy is 64% La, 17% N and 12% Ca, and the highest one's 96% N.", "The stiffness against its softest strain is too small, or too uncertain, to tell whether the structure is mechanically stable."]}, "run_times": {"this_property": ["r²SCAN DFPT Γ-point phonons, permittivity and Born charges with their ground state (16 atoms, 72 k-points, further k-points of its own for the field's response): 36 s on 16 vCPUs (AMD EPYC)."]}}